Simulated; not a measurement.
{"formula": "FeCl3", "space_group": "R-3", "property": "magnetic ground state among collinear orders", "method": {"name": "r²SCAN+U+rVV10 (U = 2.5 eV on Fe)", "program": "dft", "known_error": "On oxides and halides with a U in our tests, it told rightly whether a magnet has a net moment or is an antiferromagnet in 158 of 184, missed measured ordered moments by 0.3 μB on average, and gave an order to 10 of 11 that really have none. Its competing phases and elements may have used one too. Put on one zero, their energies agreed within 0.13 meV per atom in nine of ten, but about one magnetic run in fifty ended in another state."}, "notes": ["The moments are spins alone, and a site's is that within a sphere whose radius is about 0.4 of its atom's shortest bond.", "In our tests on five chlorides and bromides, the gap in r²SCAN with a U was up to 1.5 eV too narrow."], "caution": "Some of these results are doubtful; see the notes after them.", "structure": {"cell": {"a": 6.071, "c": 17.353}, "sites": [["Fe", "6c", 0, 0, 0.1665], ["Cl", "18f", 0.0006, 0.3556, 0.4212]], "relaxed_in": "r²SCAN+U+rVV10 (U = 2.5 eV on Fe)", "starting_structure": "a measured one from the Crystallography Open Database"}, "values": {"magnetic_order": "antiferromagnetic", "kind_of_order_is_decided_in_this_method": true, "net_moment_μB_per_formula_unit": 0.0, "site_moments_μB": {"Fe": [4.06, -4.06], "Cl": [0.21, -0.21]}, "list_of_orders": [{"order": "the ground state's order (spins opposed in none of the Fe–Fe pairs at 3.51 Å and all at 5.80 Å)", "energy_meV_per_magnetic_atom": -3.9}, {"order": "parallel spins", "energy_meV_per_magnetic_atom": 0}, {"order": "spins opposed in 1/3 of the Fe–Fe pairs at 3.51 Å and none at 5.80 Å", "energy_meV_per_magnetic_atom": 0.9}, {"order": "spins opposed in 1/3 of the Fe–Fe pairs at 3.51 Å and all at 5.80 Å", "energy_meV_per_magnetic_atom": 0.9}, {"order": "spins opposed in all of the Fe–Fe pairs at 3.51 Å and all at 5.80 Å", "energy_meV_per_magnetic_atom": 12.8}]}, "measured": ["The measured magnetic order is antiferromagnetic, helical, k = (4/15, 1/15, 3/2), at 5 K, by neutron scattering, on a single crystal (Gao et al., arXiv:2112.11327, 2021).", "The measured ordered moment of its Fe atoms is 4.3 μB, at 4.2 K, by neutron diffraction (quoted by McGuire, arXiv:1704.08225, 2017).", "A real order can be non-collinear, or repeat over a longer distance than any of the few arrangements that are calculated.", "An ordered moment that is measured by neutrons includes the orbital part, and in an antiferromagnet is lowered by zero-point fluctuations of the spins, while a calculated one is the spin within a sphere."], "ground_state": {"method": "r²SCAN+U+rVV10", "program": "dft", "energy_above_hull_meV_per_atom": 0}, "notes_on_the_results": {"notes": ["By their coarse meshes of k-points, the list's energies can be several meV off.", "Spins are parallel out to 3.50 Å, and opposed in all of the Fe–Fe pairs at 5.78 Å and in none at 6.07 Å. The spins form alternating (001) layers, 5.8 Å apart.", "This is the lowest state found from nine collinear starts. The list's distances and energies, per Fe, are from rougher runs with fewer k-points, on the structure relaxed from parallel spins. With the two compared states relaxed and with the full k-points, this state lies 4.0 meV per Fe below parallel spins. The list leaves out further states, from +6.5 up."]}}